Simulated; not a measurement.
{"formula": "PdAg", "space_group": "R-3m", "property": "plasma frequency and Fermi velocity", "method": {"name": "r²SCAN", "program": "The DFT code and BoltzTraP2 26.3.1", "known_error": "In our tests on 28 metals, its plasma frequencies missed the measured ones by 13% in the median and were mostly too high, most of all in the magnets Fe and FeSn, at 1.7 and 2.6 times the measured."}, "notes": ["BoltzTraP2 interpolated the bands from 1513 irreducible k-points. The sums over the Fermi surface are at 300 K, without spin–orbit coupling. The plasma frequency is Drude's, unscreened. All electrons are taken to have one mean free path λ, which isn't calculated. Correlations that make electrons heavier are left out."], "values": {"plasma_frequency_eV": 6.41, "rms_fermi_velocity_1e5_m_per_s": 7.1, "resistivity_times_mean_free_path_1e-16_ohm_m2": 9.52, "lowest_plasma_frequency_eV": 5.95, "highest_plasma_frequency_eV": 6.64, "resistivity_times_mean_free_path_along_best_axis_1e-16_ohm_m2": 8.18, "resistivity_times_mean_free_path_along_worst_axis_1e-16_ohm_m2": 14.2}, "structure": {"cell": {"a": 2.825, "c": 13.851}, "sites": [["Pd", "3a", 0, 0, 0], ["Ag", "3b", 0, 0, 0.5]], "relaxed_in": "r²SCAN", "starting_structure": "a calculated one from the Materials Project"}, "ground_state": {"method": "r²SCAN", "program": "dft", "energy_above_hull_meV_per_atom": 0, "magnetic_order": "none"}, "notes_on_the_results": {"notes": ["The plasma frequency is 6.64 eV in the ab plane and 5.95 along c, with a root mean square of 6.41. On their own k-mesh, these sums have 0.50 states per eV and atom at the Fermi level.", "The resistivity times λ is 8.18 × 10⁻¹⁶ Ω m² in the ab plane and 14.2 along c, with a harmonic mean of 9.52."]}, "run_times": {"this_property": ["r²SCAN single point with band energies, 5 runs (2 atoms, 1,372 k-points): from 8 s (bands at 213 k-points) to 11 s (bands at 1,513 k-points) on 4 vCPUs (AMD EPYC), summing to 46 s.", "BoltzTraP2, band interpolation and Boltzmann transport, 3 runs (2 atoms, 4 bands): from 9 s (213 irreducible k-points) to 28 s (1,513 irreducible k-points) on 4 vCPUs (AMD EPYC), summing to 48 s.", "Together these used 6.3 vCPU-minutes."]}}